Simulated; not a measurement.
{"formula": "Cs3Y2NpS6", "space_group": "C2/m", "property": "magnetic ground state among collinear orders", "method": {"name": "r²SCAN+rVV10", "program": "dft", "known_error": "On compounds of Ce, Yb and the actinides in our tests, it told rightly whether a magnet has a net moment or is an antiferromagnet in 29 of 41, and gave moments to 30 of 43 that have no magnetic order."}, "notes": ["The moments are spins alone, and a site's is that within a sphere whose radius is about 0.4 of its atom's shortest bond.", "The values with spin–orbit coupling rest on a further run, with no atom moved and the spins started along c. All the others leave it out. A small change in an actinide's spin doesn't show that the coupling matters little.", "A partly filled 5f shell has several states in r²SCAN, and a calculation can end in one that is up to 0.1 eV per atom above the lowest, with another gap and another ranking of the magnetic orders.", "The moments on neptunium are the spins alone, without the orbital moment, which opposes the spin and is usually as large or larger. The real moments on neptunium, and their order, may be quite different, or they may vanish.", "r²SCAN puts the filled 5f levels of neptunium too high and the empty ones too low, so the real gap may be much wider than r²SCAN's.", "With spin–orbit coupling a gap in r²SCAN+rVV10 is usually too narrow, so it needn't be nearer the real one than the gap without.", "The nearest spins form triangles, whose three spins can't all be opposed. So a non-collinear order, which this search leaves out, may be lower."], "caution": "Some of these results are doubtful; see the notes after them.", "values": {"magnetic_order": "antiferromagnetic", "kind_of_order_is_decided_in_this_method": true, "net_moment_μB_per_formula_unit": 0.0, "site_moments_μB": {"Np": [3.63, -3.63]}, "with_spin_orbit": {"sizes_of_spin_moments_μB": {"Np": 3.49}}, "without_it_on_the_same_k_points": {"sizes_of_spin_moments_μB": {"Np": 3.63}}, "list_of_orders": [{"order": "the ground state's order (spins opposed in 2/3 of the Np–Np pairs at 7.11 Å and none at 8.37 Å)", "energy_meV_per_magnetic_atom": -0.5}, {"order": "spins opposed in 2/3 of the Np–Np pairs at 7.11 Å and all at 8.37 Å", "energy_meV_per_magnetic_atom": -0.5}, {"order": "spins opposed in none of the Np–Np pairs at 7.11 Å and all at 8.37 Å", "energy_meV_per_magnetic_atom": -0.2}, {"order": "parallel spins", "energy_meV_per_magnetic_atom": 0}]}, "structure": {"cell": {"a": 7.111, "b": 12.317, "c": 8.359, "beta": 106.47}, "sites": [["Cs", "2a", 0, 0, 0], ["Cs", "4g", 0, 0.3338, 0], ["Y", "4h", 0, 0.1667, 0.5], ["Np", "2d", 0, 0.5, 0.5], ["S", "4i", 0.2214, 0, 0.6835], ["S", "8j", 0.2312, 0.3301, 0.6838]], "relaxed_in": "r²SCAN+rVV10", "starting_structure": "a calculated one from the Alexandria database"}, "ground_state": {"method": "r²SCAN+rVV10", "program": "dft", "energy_above_hull_meV_per_atom": 4}, "notes_on_the_results": {"notes": ["By their coarse meshes of k-points, the list's energies can be several meV off.", "Spins are opposed in 2/3 of the Np–Np pairs at 7.11 Å and in none at 8.36 Å. The spins form alternating (110) layers, 6.0 Å apart. With its spins parallel, the net moment is 4.00 μB per formula unit, which counts the spin outside the spheres too.", "This is the lowest state found from six collinear starts. The list's distances and energies, per Np, are from rougher runs with fewer k-points, on the structure relaxed from parallel spins. With the two compared states relaxed and with the full k-points, this state lies 8.8 meV per Np below parallel spins."]}}